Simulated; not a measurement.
{"formula": "CrRu2Ir5", "space_group": "Fmm2", "property": "plasma frequency and Fermi velocity", "method": {"name": "r²SCAN", "program": "The DFT code and BoltzTraP2 26.3.1", "known_error": "In our tests on 28 metals, its plasma frequencies missed the measured ones by 13% in the median and were mostly too high, most of all in the magnets Fe and FeSn, at 1.7 and 2.6 times the measured."}, "notes": ["BoltzTraP2 interpolated the bands from 1099 irreducible k-points. The sums over the Fermi surface are at 300 K, without spin–orbit coupling. The plasma frequency is Drude's, unscreened. All electrons are taken to have one mean free path λ, which isn't calculated. Correlations that make electrons heavier are left out.", "These are the figures of the magnetic order that is given, and can change much with that order.", "The remaining notes are on the crystal's structure and ground state.", "r²SCAN puts the magnetic metals Cr, Fe and Co too low in energy beside many of their compounds, so one that has been made can seem unstable, most of all where that element is among its competing phases.", "r²SCAN can give a metal moments that are too large, or that the real one lacks, and can choose the wrong order."], "values": {"plasma_frequency_eV": 4.98, "rms_fermi_velocity_1e5_m_per_s": 3.75, "resistivity_times_mean_free_path_1e-16_ohm_m2": 8.19, "lowest_plasma_frequency_eV": 4.52, "highest_plasma_frequency_eV": 5.2, "resistivity_times_mean_free_path_along_best_axis_1e-16_ohm_m2": 8.09, "resistivity_times_mean_free_path_along_worst_axis_1e-16_ohm_m2": 8.37}, "structure": {"cell": {"a": 5.43, "b": 8.661, "c": 9.416}, "sites": [["Cr", "4a", 0, 0, 0], ["Ru", "8c", 0, 0.2503, 0.1666], ["Ir", "4a", 0, 0, 0.5014], ["Ir", "8b", 0.25, 0.25, 0.4174], ["Ir", "8d", 0.2491, 0, 0.7483]], "relaxed_in": "r²SCAN", "starting_structure": "a calculated one from the Alexandria database"}, "ground_state": {"method": "r²SCAN", "program": "dft", "energy_above_hull_meV_per_atom": 33, "magnetic_order": "antiferromagnetic"}, "notes_on_the_results": {"notes": ["The plasma frequency is 5.20 eV along c, 5.18 along a and 4.52 along b, with a root mean square of 4.98. On their own k-mesh, these sums have 0.93 states per eV and atom at the Fermi level.", "The resistivity times λ is 8.09 × 10⁻¹⁶ Ω m² along c, 8.13 along a and 8.37 along b, with a harmonic mean of 8.19."]}, "run_times": {"this_property": ["r²SCAN single point with band energies, 11 runs (16 atoms, 480 k-points, spin-polarised): from 55 s (bands at 217 k-points) to 4.1 min (bands at 275 k-points) on 16 vCPUs, summing to 22 min.", "BoltzTraP2, band interpolation and Boltzmann transport, 4 runs (16 atoms): from 8 s (36 bands, 172 irreducible k-points) to 16 s (38 bands, 1,099 irreducible k-points) on 4 vCPUs (AMD EPYC), summing to 45 s.", "Together these used 5.8 vCPU-hours."]}}